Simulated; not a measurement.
{"formula": "YThOsGa", "space_group": "Amm2", "property": "plasma frequency and Fermi velocity", "method": {"name": "r²SCAN", "program": "The DFT code and BoltzTraP2 26.3.1", "known_error": "In our tests on 28 metals, its plasma frequencies missed the measured ones by 13% in the median and were mostly too high, most of all in the magnets Fe and FeSn, at 1.7 and 2.6 times the measured."}, "notes": ["BoltzTraP2 interpolated the bands from 2508 irreducible k-points. The sums over the Fermi surface are at 300 K, without spin–orbit coupling. The plasma frequency is Drude's, unscreened. All electrons are taken to have one mean free path λ, which isn't calculated. Correlations that make electrons heavier are left out."], "values": {"plasma_frequency_eV": 3.7, "rms_fermi_velocity_1e5_m_per_s": 4.0, "resistivity_times_mean_free_path_1e-16_ohm_m2": 15.8, "lowest_plasma_frequency_eV": 2.79, "highest_plasma_frequency_eV": 4.31, "resistivity_times_mean_free_path_along_best_axis_1e-16_ohm_m2": 11.8, "resistivity_times_mean_free_path_along_worst_axis_1e-16_ohm_m2": 27.0}, "structure": {"cell": {"a": 3.945, "b": 4.146, "c": 11.436}, "sites": [["Y", "2a", 0, 0, 0], ["Th", "2b", 0.5, 0, 0.2741], ["Os", "2a", 0, 0, 0.7288], ["Ga", "2b", 0.5, 0, 0.5721]], "relaxed_in": "r²SCAN", "starting_structure": "a calculated one from the Alexandria database"}, "ground_state": {"method": "r²SCAN", "program": "dft", "energy_above_hull_meV_per_atom": 2, "magnetic_order": "none"}, "notes_on_the_results": {"notes": ["The plasma frequency is 4.31 eV along b, 3.84 along a and 2.79 along c, with a root mean square of 3.70. On their own k-mesh, these sums have 0.77 states per eV and atom at the Fermi level.", "The resistivity times λ is 11.8 × 10⁻¹⁶ Ω m² along b, 14.8 along a and 27.0 along c, with a harmonic mean of 15.8."]}, "run_times": {"this_property": ["r²SCAN single point with band energies, 5 runs (4 atoms, 480 k-points): from 16 s (bands at 149 k-points) to 48 s (bands at 320 k-points) on 4 vCPUs (Intel Xeon), summing to 3.1 min.", "r²SCAN single point with band energies, 2 runs (4 atoms, 480 k-points): 7 s (bands at 909 k-points) and 37 s (bands at 2,508 k-points) on 16 vCPUs.", "BoltzTraP2, band interpolation and Boltzmann transport, 4 runs (4 atoms, 4 bands): from 4 s (149 irreducible k-points) to 42 s (2,508 irreducible k-points) on 4 vCPUs (AMD EPYC), summing to 57 s.", "Together these used 28 vCPU-minutes."]}}